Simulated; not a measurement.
{"formula": "C9H6Cu3O9", "space_group": "P2_1/m", "property": "refractive index and optical absorption", "method": {"name": "r²SCAN+rVV10 by independent particles, moved to HSE06's gap, without excitons, local fields, phonons or spin–orbit coupling", "program": "dft", "known_error": "We have no test on magnets, and in our tests on 54 other crystals with direct gaps over 1.2 eV, it missed the refractive index measured below the gap by 3% on average."}, "notes": ["The onsets share the error of HSE06's gap. In our tests on nine magnetic oxides of copper, HSE06's gap was always wider than the measured one, by 1.4 eV on average.", "The remaining notes are on the crystal's structure and ground state.", "r²SCAN binds monovalent Cu in oxides too weakly against divalent Cu and the metal, by about 0.1 eV for each Cu atom in our test against measurement. So it makes Cu₂O unstable against CuO and Cu, though the real one is stable.", "Without a U, the gap in r²SCAN+rVV10 of a compound with moments on an open d shell can be several times too narrow.", "r²SCAN+rVV10 can choose the wrong magnetic order, or give one to a crystal that really has none."], "caution": "Some of these results are doubtful; see the notes after them.", "values": {"refractive_index_at_long_wavelengths": 1.79, "electronic_permittivity": 3.22, "refractive_index_at_589_nm": 1.83, "refractive_index_at_589_nm_by_polarisation": {"at 24° from a": 1.58, "at 30° from c": 1.94, "along b": 1.95}, "birefringence_at_long_wavelengths": 0.337, "birefringence_at_589_nm": 0.368, "abbe_number": 27, "onset_of_direct_absorption_at_1_per_μm_eV": 4.03, "onset_above_band_gap_eV": 0.15, "onset_of_direct_absorption_at_10_per_μm_eV": 4.86, "direct_absorption_at_589_nm_per_μm": 0, "efficiency_of_an_ideal_solar_cell_0.5_μm_thick_by_direct_absorption_percent": 0.0}, "structure": {"cell": {"a": 3.539, "b": 14.009, "c": 10.792, "beta": 96.25}, "sites": [["Cu", "2a", 0, 0, 0], ["Cu", "4f", 0.4307, 0.1304, 0.2255], ["H", "2e", 0.3064, 0.25, 0.0618], ["H", "2e", 0.6587, 0.25, 0.8643], ["H", "4f", 0.1309, 0.6536, 0.9242], ["H", "4f", 0.1501, 0.0968, 0.5452], ["C", "2e", 0.118, 0.25, 0.5342], ["C", "2e", 0.5068, 0.25, 0.7717], ["C", "2e", 0.882, 0.25, 0.4107], ["C", "4f", 0.223, 0.1637, 0.5922], ["C", "4f", 0.4183, 0.1637, 0.7115], ["C", "4f", 0.4599, 0.572, 0.226], ["O", "2e", 0.4833, 0.25, 0.1365], ["O", "4f", -0.0161, 0.0981, 0.118], ["O", "4f", 0.2087, 0.6692, 0.6354], ["O", "4f", 0.3648, 0.5764, 0.1086], ["O", "4f", 0.4622, 0.0012, 0.293]], "relaxed_in": "r²SCAN+rVV10", "starting_structure": "a measured one from the Crystallography Open Database"}, "ground_state": {"method": "r²SCAN+rVV10", "program": "dft", "energy_above_hull_meV_per_atom": 160, "magnetic_order": "ferromagnetic", "kind_of_order_is_decided_in_this_method": false}, "notes_on_the_results": {"notes": ["Every transition is moved up by 2.29 eV, which makes the least direct gap 3.97 eV, as in HSE06. The band gap in HSE06 is 3.88 eV, and without a phonon or the flip of a spin nothing is absorbed between the two.", "The transition across r²SCAN+rVV10's least direct gap, at Γ, is forbidden or nearly so: its Kane energy 2|p|²/m is under 0.01 eV. The first transition at that point whose mean Kane energy is 1 eV or more lies 2.23 eV higher.", "Some polarisation reaches 1 per μm at 4.01 eV, and at 4.12 eV all of them do, a spread of 0.11 eV. The first polarisation lies along a and the last along b, 90° apart.", "Up to 11 eV, the mean ε₂, smoothed by 0.1 eV, has peaks of 1.3 at 5.0 eV and 5.7 at 6.8 eV.", "The shift exceeds the gap that it corrects, so the strength of the absorption near the edge is uncertain. Where that absorption is strong, the index is uncertain too, even at long wavelengths. In a magnet one shift for all transitions is crude, and those within an ion's own shell, which colour many such crystals, are missing. Local fields, which are strong in a molecule or a molecular ion, would lower the index most along its bonds, and can halve the birefringence, though they hardly changed a carbonate's.", "The remaining notes are on the crystal's structure and ground state.", "The magnetic order is undecided, since the lowest states are too close to rank with confidence."]}, "run_times": {"this_property": ["HSE06 single point with band energies (54 atoms, 12 k-points, bands at 4 k-points, spin-polarised): 74 s on 16 vCPUs (AMD EPYC).", "r²SCAN+rVV10 single point with independent-particle optics (54 atoms, 108 k-points, 54-point k-mesh for the optics, 286 bands, k·p interpolation between the k-points, spin-polarised): 2.4 min on 16 vCPUs (AMD EPYC).", "r²SCAN+rVV10 single point with independent-particle optics (54 atoms, 108 k-points, 1 k-point for the optics, 70 empty bands, spin-polarised): 2.8 min on 16 vCPUs (AMD EPYC).", "Together these used 1.7 vCPU-hours."]}}